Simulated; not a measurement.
{"formula": "BaAg4Sb3", "space_group": "P4/mmm", "property": "orbital make-up of the electronic states", "method": {"name": "r²SCAN+rVV10, with Löwdin's projections of the states", "program": "our DFT code", "known_error": "In our tests on 61 crystals, our DFT code and VASP agreed within 0.05 eV on a centre and 1 point on a share nine times in ten, but another choice of orbitals often changes a share by 10 to 60% of itself, and typically moves a centre by 0.1 eV, or by 0.3 for an early metal's d and 0.7 for a metal's p."}, "notes": ["Our DFT code projects the states on free atoms' orbitals, made orthogonal by Löwdin's method, and our own script averages over energy, so counts and shares are approximate.", "A shell's centre is the mean energy of the middle 80% of its filled states, over all its element's atoms, and its marks are the means around their 10% and 90% points. Its count includes its share of the bonds, so a formally empty shell has one too.", "Energies are from the Fermi level, and states are counted down to −12 eV, or −17 for Ba 5p, Sb 5s and Sb 5p. A shell may have gaps between its marks, so its centre is a mean and needn't be a level. Weight in a distant band can pull a mark far out, and the centre too.", "Densities of states are of both spins, and are converged to about 5%, except beside narrow peaks and in dips. Those at the Fermi level are averaged over about 0.1 eV, so beside a steep edge they take in its tail.", "The rest of the states lies in shells that aren't named, such as most elements' outer s, or in no orbital, as between the atoms. Most metals' empty p shells aren't projected on, so their neighbours' counts and shares take in part of that weight.", "The empty d shell of Ba is projected on for the shares, and not for the counts.", "The d shell of Ba is wide enough to take in part of the neighbours' states, so its weight at the Fermi level can be too high.", "These states are calculated without spin–orbit coupling, which would split Ba 5p and Sb 5p."], "values": {"filled_shells": {"Ba 5p": {"electrons_per_atom": 6.0, "centre_eV": -14.03, "lower_mark_eV": -14.2, "upper_mark_eV": -13.6}, "Ag 4d": {"electrons_per_atom": 9.9, "centre_eV": -4.97, "lower_mark_eV": -5.7, "upper_mark_eV": -3.8}, "Sb 5s": {"electrons_per_atom": 1.7, "centre_eV": -9.74, "lower_mark_eV": -11.0, "upper_mark_eV": -4.2}, "Sb 5p": {"electrons_per_atom": 4.1, "centre_eV": -3.1, "lower_mark_eV": -5.9, "upper_mark_eV": -0.7}}, "states_at_the_fermi_level_per_eV_per_atom": 0.3, "mean_states_per_eV_per_atom_in_ranges_from_the_fermi_level": {"−1.5 to 0 eV": 0.36, "−0.3 to 0 eV": 0.27, "0 to 0.3 eV": 0.29, "0 to 1.5 eV": 0.25}, "shares_at_the_fermi_level_percent": {"Sb 5p": 66, "Ag 4d": 14, "Ba 5d": 9, "Sb 5s": 3, "the rest": 9}, "states_at_the_fermi_level_per_eV_per_atom_of_its_element": {"Ba 5d": 0.21, "Ag 4d": 0.081, "Sb 5s": 0.022, "Sb 5p": 0.52}}, "structure": {"cell": {"a": 4.828, "c": 8.743}, "sites": [["Ba", "1a", 0, 0, 0], ["Ag", "4i", 0, 0.5, 0.328], ["Sb", "1b", 0, 0, 0.5], ["Sb", "2h", 0.5, 0.5, 0.1624]], "relaxed_in": "r²SCAN+rVV10", "starting_structure": "a calculated one from the Alexandria database"}, "ground_state": {"method": "r²SCAN+rVV10", "program": "our DFT code", "energy_above_hull_meV_per_atom": 51, "magnetic_order": "none"}, "notes_on_the_results": {"notes": ["Within 1.5 eV of the Fermi level the density of states, per eV and atom and averaged over about 0.1 eV, is highest (0.47) at the lower end of that range. Within 1.5 eV of the Fermi level it is lowest (0.11) at +0.70 eV."]}, "run_times": {"this_property": ["Our DFT code, r²SCAN+rVV10 single point with density of states, 2 runs (8 atoms, 256 k-points, 1,568-point k-mesh for the density of states): 19 to 22 s each on 16 vCPUs (AMD EPYC).", "Of these, the runs added for the analysis of the shells (methods run: r²SCAN+rVV10) used 5.9 vCPU-minutes.", "Of these, the runs added for the analysis of the Fermi level (methods run: r²SCAN+rVV10) used 5.1 vCPU-minutes.", "A calculation may also rest on runs that weren't added for it."]}}